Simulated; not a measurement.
{"formula": "Bi2S6O21", "space_group": "P-1", "property": "point defect", "of": {"defect": "Sn on Bi's site", "site": ["Bi", "2i", 0.3326, 0.4138, 0.7196]}, "method": {"name": "HSE06 supercell at one k-point, with the atoms relaxed from where r²SCAN left them after a search in PBEsol, and corrected for its size, with r²SCAN's changes of energy in a larger supercell of 232 atoms", "program": "VASP 6.6.1, with our DFT code for the band gap and the permittivities, and pydefect 0.10.1 for the correction", "known_error": "Twenty donors' levels were 0.13 eV from measured ones on average, but the eight deeper than 0.1 eV were 0.3 off and the worst 1.2; those tests had no larger supercell and no relaxation in the hybrid."}, "notes": ["Only the nearest neighbours are listed, so longer bonds may be left out. An element's sites are numbered in the order in which the structure lists them.", "In such a compound of Bi, HSE06's gap may be too wide as well as too narrow, and the levels' depths err with it.", "The remaining notes are on the crystal's structure and ground state.", "With spin–orbit coupling a gap in r²SCAN is usually too narrow, so it needn't be nearer the real one than the gap without."], "caution": "Some of these results are doubtful; see the notes after them.", "structure": {"cell": {"a": 6.623, "b": 10.239, "c": 11.66, "alpha": 90.78, "beta": 96.42, "gamma": 94.46}, "sites": [["Bi", "2i", 0.0821, 0.0927, 0.2639], ["Bi", "2i", 0.3326, 0.4138, 0.7196], ["S", "2i", 0.0812, 0.8112, 0.4512], ["S", "2i", 0.1413, 0.445, 0.2375], ["S", "2i", 0.172, 0.1672, 0.9297], ["S", "2i", 0.2023, 0.6686, 0.9063], ["S", "2i", 0.4268, 0.0694, 0.7733], ["S", "2i", 0.4586, 0.7022, 0.5398], ["O", "2i", 0.0028, 0.9106, 0.1304], ["O", "2i", 0.0054, 0.5087, 0.6904], ["O", "2i", 0.0236, 0.422, 0.1108], ["O", "2i", 0.0314, 0.8035, 0.569], ["O", "2i", 0.0747, 0.2476, 0.6344], ["O", "2i", 0.16, 0.9409, 0.42], ["O", "2i", 0.1761, 0.7761, 0.8259], ["O", "2i", 0.1834, 0.1666, 0.0529], ["O", "2i", 0.206, 0.2969, 0.8826], ["O", "2i", 0.2148, 0.3203, 0.2734], ["O", "2i", 0.2256, 0.703, 0.0254], ["O", "2i", 0.2433, 0.0081, 0.707], ["O", "2i", 0.2609, 0.7162, 0.442], ["O", "2i", 0.306, 0.5423, 0.2217], ["O", "2i", 0.3455, 0.5789, 0.8708], ["O", "2i", 0.3702, 0.0881, 0.9049], ["O", "2i", 0.3736, 0.6258, 0.6294], ["O", "2i", 0.4087, 0.0141, 0.2096], ["O", "2i", 0.4178, 0.3733, 0.5282], ["O", "2i", 0.4577, 0.1683, 0.426], ["O", "2i", 0.4846, 0.1992, 0.7338]], "relaxed_in": "r²SCAN", "starting_structure": "a calculated one from the Materials Project"}, "values": {"host_band_gap_eV": 6.01, "stable_charges": [1, -1], "transition_levels": [{"charges": "+1/-1", "above_valence_band_eV": 2.42, "below_conduction_band_eV": 3.59}]}, "ground_state": {"method": "r²SCAN", "program": "our DFT code", "energy_above_hull_meV_per_atom": 0, "magnetic_order": "none"}, "notes_on_the_results": {"notes": ["Charges from +1 to −1 were calculated, in a supercell of 116 atoms whose images lie 11.8 Å apart. There, at one mean-value k-point, away from Γ, VASP relaxed 64 defect structures with PBEsol, and then, with r²SCAN, the best at each charge that the defect held. A relaxation stops, often at its first step in the second functional, once it is predicted to gain under 4 meV more in the first or 8 meV in the second, and that gain is counted. One that runs out of steps may have up to 50 meV left. The size correction (after Kumagai and Oba) uses a static permittivity of 9.9 to 17.2 by axis. Each of two sites of Bi had its own search through the charges. The numbers here are for the site Bi2, on which the defect costs least in r²SCAN, to within 0.05 eV, at a charge of +1.", "VASP then relaxed the perfect cell and three of the defect's structures in HSE06, on the same lattice. The perfect cell's atoms moved by up to 0.06 Å, which gained 0.42 eV, and the defect's structures were given the same moves beforehand. The valence-band top is the perfect cell's highest level, moved by r²SCAN's step from its k-point to the true top. The gap of 6.01 eV is HSE06's by our DFT code on r²SCAN's structure, plus the 0.06 eV by which relaxing widened it at the cell's k-point. These values leave out spin–orbit coupling, which narrows the ground state's gap by 1.14 eV.", "With r²SCAN, VASP also relaxed the states that are stable or nearly so in a larger supercell, of 232 atoms whose images lie 15.4 Å apart, and corrected them likewise. That changed their energies by −0.10 eV at +1, −0.01 eV at 0 and −0.03 eV at −1. HSE06 wasn't run in that cell, and its energies at those charges are given the same changes.", "As the Fermi level rises through the gap, the defect's charge goes from +1 to −1. (+1/−1) lies 2.42 eV above the valence-band top and 3.59 eV below the conduction-band bottom. It takes more than one electron at once (negative U), and there the charge 0 lies 0.26 eV higher.", "Counting from the valence-band top, the study from r²SCAN's energies, in HSE06's gap of 5.95 eV on r²SCAN's structure, has (+1/−1) at 2.53 eV.", "At a charge of −1, it has 8 O at 2.50 to 2.61 Å, where Bi had 8 O at 2.39 to 2.48 Å. At a charge of +1, it has 8 O at 2.11 to 2.26 Å, where Bi had 8 O at 2.39 to 2.48 Å.", "The defect's own relaxation in HSE06 gained 0.03 eV at +1, 0.03 eV at 0 and 0.02 eV at −1.", "The following capture's numbers are only for information, and aren't settled, since one of its two states isn't counted as stable. At a charge of 0 the defect can capture an electron from the conduction-band bottom, which frees 3.85 eV. The atoms then move, by 5.1 amu^½ Å in mass-weighted distance, and give 1.65 eV to phonons, so the emission peaks at 2.20 eV. Of that relaxation, 0.45 eV is the correction for the cell's size, mostly for the ions' polarisation beyond it. The motion and its forces are only those within the cell. By the forces that set off that motion, the phonons' mean energy is 72 meV, and so the Huang–Rhys factor is 23. That makes the band 0.81 eV wide at half its height in the cold, and 0.86 eV at 300 K. The two states' parabolas cross 0.73 eV up, which is the classical barrier to capture without light. Any error in HSE06's gap passes into these energies. This capture is at the level (0/−1), 2.16 eV above the valence-band top and 3.85 eV below the conduction-band bottom. That isn't among the levels above, since the state at a charge of 0 misses being stable by 0.26 eV where it comes nearest. In that state, with one unpaired electron and 56% of the atoms' spin on one Sn, it has 8 O at 2.29 to 2.42 Å, where Bi had 8 O at 2.39 to 2.48 Å.", "At a charge of +1 at least one starting structure didn't settle, or rearranged the whole cell, and is left out.", "The levels on the other site are only for information, and are from r²SCAN's energies in the first supercell, counted from HSE06's valence-band top. On Bi1 it costs 0.10 eV less in mid-gap, and has (+1/−1) at 2.37 eV.", "The remaining notes are on the crystal's structure and ground state.", "The ground state's band edges weren't searched for again with spin–orbit coupling, so its gap with that may be too wide.", "Without spin–orbit coupling, a wide gap in r²SCAN of an oxide of Bi is typically within about 10% of the measured edge of absorption."]}, "run_times": {"this_property": ["Our DFT code, r²SCAN single point, 2 runs (58 atoms): 15 s (16 k-points) and 37 s (60 k-points) on 16 vCPUs (AMD EPYC).", "Our DFT code, HSE06 single point with band energies (58 atoms, 8 k-points, bands at 4 k-points): 5.1 min on 32 vCPUs (AMD EPYC).", "Our DFT code, r²SCAN single point with band energies (58 atoms, 30 k-points, bands at 4 k-points): 27 s on 16 vCPUs (AMD EPYC).", "Our DFT code, r²SCAN DFPT Γ-point phonons, permittivity and Born charges with their ground state (58 atoms, 16 k-points, further k-points of its own for the field's response): 5.3 min on 16 vCPUs (AMD EPYC).", "pydefect, finite-size charge corrections, 67 runs: 2 to 4 s each on 4 vCPUs, summing to 3.2 min.", "Its runs, timed or not, include those on the perfect crystal, and the semilocal search for the defect's structures."]}}